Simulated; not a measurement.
{"material": "amorphous Al₀.₇Si₀.₃O₀.₃₇N₀.₈₆ on GaN", "family": "amorphous insulators on GaN and silicon carbide", "design": {"channel": "GaN", "host": "Al", "guest": "Si", "share": 0.3, "nitrogen": 0.7}, "what": "one periodic stack of amorphous Al₀.₇Si₀.₃O₀.₃₇N₀.₈₆ and GaN(0001), with two interfaces", "formula": "Al45Ga120H18N179O26Si19", "method": "Quenched from the melt with the learned potential PET-MAD, and partly relaxed in r²SCAN with the channel's inner planes held. The barriers use this stack's line-up, HSE06 edges for the channel, and dielectric-dependent PBE0 edges for the vibrating glass. The channel is two mirrored halves, whose backs are capped with hydrogen and face each other across a gap.", "check_against_measurements": {"summary": "Barriers for holes were compared with 18 photoemission values from three groups, mostly of simple oxides on GaN. A change of insulator within one group's values was 0.63 eV off, against 1.03 eV for predicting no change, but among the metal oxides alone it was hardly better than predicting no change. Barriers for electrons failed the same check (1.6 eV off, no better than no change), and oxynitrides, the interface's own dipole and the other properties are unchecked.", "properties": {"barrier for holes": {"bar": "missed, with an error in a change of 0.63 eV, where 0.5 was allowed and predicting no change gives 1.03", "least_change_taken_as_resolved": "0.65 eV"}}, "failed": {"barrier for electrons": "an error in a change of 1.63 eV, against a bar of 0.50 and 1.60 for predicting no change"}}, "known_limit": "Against 12 measured cases on GaN and SiC, ten of this method's conduction edges were within about 0.8 eV, as often high as low. MgO's was about 3 eV too low, and that of an oxide of Al and Ti 1.5 eV too high. So a change in the barrier for electrons between insulators was no better than predicting none.", "caveats": ["By our own rule, a cell is partly crystallised if its cations' strongest Bragg peak is over half a perfect crystal's. Glassy ones have 0.15 to 0.4 of it, and some lie between.", "The hybrid's gaps of these glasses can miss those of real films by about 2 eV either way. Silica's is 9.9 eV against a measured 8.9 (Afanas'ev and Stesmans, 2000), and MgO's barriers on GaN are 2.3 eV for holes and 0.1 for electrons, against a measured 1.2 and 2.8 (Supardan and colleagues, 2019)."], "quench_ps": 13.8, "partly_crystallised": false, "strongest_bragg_peak_of_the_cations": 0.249, "barriers_ev": {"electrons": 1.815, "holes": -0.167}, "r2scan_gap_at_one_k_point_ev": 0.976, "largest_force_left_ev_angstrom": 0.065, "structure_from_learned_potential": {"lattice_angstrom": [[9.567, 5.524, 0.0], [-9.567, 5.524, 0.0], [0.0, 0.0, 47.175]], "sites_fractional": [["Ga", 0.9911, 0.492, 0.5955], ["Ga", 0.168, 0.8342, 0.5909], ["Ga", 0.0061, 0.9991, 0.5924], ["Ga", 0.1749, 0.3415, 0.5968], ["Ga", 0.3324, 0.6671, 0.5929], ["Ga", 0.3363, 0.1729, 0.5973], ["Ga", 0.5022, 0.5061, 0.5957], ["Ga", 0.6728, 0.8383, 0.593], ["Ga", 0.5023, 0.0019, 0.6002], ["Ga", 0.6625, 0.338, 0.5937], ["Ga", 0.8354, 0.669, 0.5914], ["Ga", 0.8439, 0.172, 0.5942], ["N", 0.1619, 0.6621, 0.5815], ["N", 0.3384, 0.0038, 0.5828], ["N", 0.1697, 0.1703, 0.582], ["N", 0.3384, 0.5059, 0.5805], ["N", 0.5027, 0.8377, 0.5825], ["N", 0.4979, 0.338, 0.5805], ["N", 0.6686, 0.6702, 0.5805], ["N", 0.8389, 0.0028, 0.5804], ["N", 0.6674, 0.168, 0.5843], ["N", 0.831, 0.5004, 0.5795], ["N", 0.0027, 0.8326, 0.5787], ["N", 0.0071, 0.3377, 0.5805], ["Ga", 0.1652, 0.6647, 0.5395], ["Ga", 0.3358, 0.0023, 0.5405], ["Ga", 0.1681, 0.1683, 0.5403], ["Ga", 0.3338, 0.4999, 0.5396], ["Ga", 0.5003, 0.8347, 0.5402], ["Ga", 0.4993, 0.3341, 0.5398], ["Ga", 0.6658, 0.6661, 0.5392], ["Ga", 0.8343, 0.0007, 0.5391], ["Ga", 0.6662, 0.1663, 0.5409], ["Ga", 0.8333, 0.4996, 0.5389], ["Ga", 0.0, 0.8332, 0.538], ["Ga", 0.0018, 0.3343, 0.5398], ["N", 0.0, 0.5, 0.5261], ["N", 0.1667, 0.8333, 0.5261], ["N", 0.0, 0.0, 0.5261], ["N", 0.1667, 0.3333, 0.5261], ["N", 0.3333, 0.6667, 0.5261], ["N", 0.3333, 0.1667, 0.5261], ["N", 0.5, 0.5, 0.5261], ["N", 0.6667, 0.8333, 0.5261], ["N", 0.5, 0.0, 0.5261], ["N", 0.6667, 0.3333, 0.5261], ["N", 0.8333, 0.6667, 0.5261], ["N", 0.8333, 0.1667, 0.5261], ["Ga", 0.0, 0.5, 0.4847], ["Ga", 0.1667, 0.8333, 0.4847], ["Ga", 0.0, 0.0, 0.4847], ["Ga", 0.1667, 0.3333, 0.4847], ["Ga", 0.3333, 0.6667, 0.4847], ["Ga", 0.3333, 0.1667, 0.4847], ["Ga", 0.5, 0.5, 0.4847], ["Ga", 0.6667, 0.8333, 0.4847], ["Ga", 0.5, 0.0, 0.4847], ["Ga", 0.6667, 0.3333, 0.4847], ["Ga", 0.8333, 0.6667, 0.4847], ["Ga", 0.8333, 0.1667, 0.4847], ["N", 0.1667, 0.6667, 0.4711], ["N", 0.3333, 1.0, 0.4711], ["N", 0.1667, 0.1667, 0.4711], ["N", 0.3333, 0.5, 0.4711], ["N", 0.5, 0.8333, 0.4711], ["N", 0.5, 0.3333, 0.4711], ["N", 0.6667, 0.6667, 0.4711], ["N", 0.8333, 1.0, 0.4711], ["N", 0.6667, 0.1667, 0.4711], ["N", 0.8333, 0.5, 0.4711], ["N", 0.0, 0.8333, 0.4711], ["N", 1.0, 0.3333, 0.4711], ["Ga", 0.1667, 0.6667, 0.4296], ["Ga", 0.3333, 1.0, 0.4296], ["Ga", 0.1667, 0.1667, 0.4296], ["Ga", 0.3333, 0.5, 0.4296], ["Ga", 0.5, 0.8333, 0.4296], ["Ga", 0.5, 0.3333, 0.4296], ["Ga", 0.6667, 0.6667, 0.4296], ["Ga", 0.8333, 1.0, 0.4296], ["Ga", 0.6667, 0.1667, 0.4296], ["Ga", 0.8333, 0.5, 0.4296], ["Ga", 0.0, 0.8333, 0.4296], ["Ga", 1.0, 0.3333, 0.4296], ["N", 0.0, 0.5, 0.416], ["N", 0.1667, 0.8333, 0.416], ["N", 0.0, 0.0, 0.416], ["N", 0.1667, 0.3333, 0.416], ["N", 0.3333, 0.6667, 0.416], ["N", 0.3333, 0.1667, 0.416], ["N", 0.5, 0.5, 0.416], ["N", 0.6667, 0.8333, 0.416], ["N", 0.5, 0.0, 0.416], ["N", 0.6667, 0.3333, 0.416], ["N", 0.8333, 0.6667, 0.416], ["N", 0.8333, 0.1667, 0.416], ["Ga", 0.0, 0.5, 0.3745], ["Ga", 0.1667, 0.8333, 0.3745], ["Ga", 0.0, 0.0, 0.3745], ["Ga", 0.1667, 0.3333, 0.3745], ["Ga", 0.3333, 0.6667, 0.3745], ["Ga", 0.3333, 0.1667, 0.3745], ["Ga", 0.5, 0.5, 0.3745], ["Ga", 0.6667, 0.8333, 0.3745], ["Ga", 0.5, 0.0, 0.3745], ["Ga", 0.6667, 0.3333, 0.3745], ["Ga", 0.8333, 0.6667, 0.3745], ["Ga", 0.8333, 0.1667, 0.3745], ["N", 0.1667, 0.6667, 0.361], ["N", 0.3333, 1.0, 0.361], ["N", 0.1667, 0.1667, 0.361], ["N", 0.3333, 0.5, 0.361], ["N", 0.5, 0.8333, 0.361], ["N", 0.5, 0.3333, 0.361], ["N", 0.6667, 0.6667, 0.361], ["N", 0.8333, 1.0, 0.361], ["N", 0.6667, 0.1667, 0.361], ["N", 0.8333, 0.5, 0.361], ["N", 0.0, 0.8333, 0.361], ["N", 1.0, 0.3333, 0.361], ["H", 0.3333, 1.0, 0.3394], ["H", 0.1667, 0.1667, 0.3394], ["H", 0.3333, 0.5, 0.3394], ["H", 0.5, 0.8333, 0.3394], ["H", 0.6667, 0.6667, 0.3394], ["H", 0.6667, 0.1667, 0.3394], ["H", 0.8333, 0.5, 0.3394], ["H", 0.0, 0.8333, 0.3394], ["H", 1.0, 0.3333, 0.3394], ["Ga", 0.011, 0.5082, 0.9922], ["Ga", 0.1659, 0.8344, 0.0017], ["Ga", 0.0023, 0.9955, 0.9999], ["Ga", 0.1722, 0.3321, 0.002], ["Ga", 0.3333, 0.6604, 0.9973], ["Ga", 0.3387, 0.1647, 0.0018], ["Ga", 0.5039, 0.4992, 0.0013], ["Ga", 0.6664, 0.8345, 0.9997], ["Ga", 0.4975, 0.9963, 0.0003], ["Ga", 0.6742, 0.3347, 0.9997], ["Ga", 0.8395, 0.6659, 0.0011], ["Ga", 0.838, 0.1656, 0.0023], ["N", 0.1712, 0.666, 0.0119], ["N", 0.3367, 0.9993, 0.0153], ["N", 0.1683, 0.1629, 0.0137], ["N", 0.3364, 0.5008, 0.0144], ["N", 0.4978, 0.8283, 0.0125], ["N", 0.5069, 0.3335, 0.0136], ["N", 0.6715, 0.6693, 0.0136], ["N", 0.835, 0.9981, 0.0141], ["N", 0.6686, 0.1648, 0.0132], ["N", 0.8416, 0.4993, 0.0123], ["N", 0.9979, 0.8314, 0.0158], ["N", 0.0046, 0.3375, 0.0111], ["Ga", 0.1668, 0.6654, 0.0538], ["Ga", 0.3336, 0.9995, 0.0558], ["Ga", 0.1664, 0.1654, 0.0553], ["Ga", 0.3342, 0.5013, 0.0554], ["Ga", 0.4991, 0.8319, 0.0546], ["Ga", 0.5014, 0.3336, 0.0552], ["Ga", 0.668, 0.6676, 0.0551], ["Ga", 0.8336, 0.9991, 0.0554], ["Ga", 0.6663, 0.1664, 0.0551], ["Ga", 0.8356, 0.5001, 0.0542], ["Ga", 0.9996, 0.8332, 0.056], ["Ga", 0.0009, 0.3357, 0.0542], ["N", 0.0, 0.5, 0.0686], ["N", 0.1667, 0.8333, 0.0686], ["N", 0.0, 0.0, 0.0686], ["N", 0.1667, 0.3333, 0.0686], ["N", 0.3333, 0.6667, 0.0686], ["N", 0.3333, 0.1667, 0.0686], ["N", 0.5, 0.5, 0.0686], ["N", 0.6667, 0.8333, 0.0686], ["N", 0.5, 0.0, 0.0686], ["N", 0.6667, 0.3333, 0.0686], ["N", 0.8333, 0.6667, 0.0686], ["N", 0.8333, 0.1667, 0.0686], ["Ga", 0.0, 0.5, 0.1101], ["Ga", 0.1667, 0.8333, 0.1101], ["Ga", 0.0, 0.0, 0.1101], ["Ga", 0.1667, 0.3333, 0.1101], ["Ga", 0.3333, 0.6667, 0.1101], ["Ga", 0.3333, 0.1667, 0.1101], ["Ga", 0.5, 0.5, 0.1101], ["Ga", 0.6667, 0.8333, 0.1101], ["Ga", 0.5, 0.0, 0.1101], ["Ga", 0.6667, 0.3333, 0.1101], ["Ga", 0.8333, 0.6667, 0.1101], ["Ga", 0.8333, 0.1667, 0.1101], ["N", 0.1667, 0.6667, 0.1237], ["N", 0.3333, 1.0, 0.1237], ["N", 0.1667, 0.1667, 0.1237], ["N", 0.3333, 0.5, 0.1237], ["N", 0.5, 0.8333, 0.1237], ["N", 0.5, 0.3333, 0.1237], ["N", 0.6667, 0.6667, 0.1237], ["N", 0.8333, 1.0, 0.1237], ["N", 0.6667, 0.1667, 0.1237], ["N", 0.8333, 0.5, 0.1237], ["N", 0.0, 0.8333, 0.1237], ["N", 1.0, 0.3333, 0.1237], ["Ga", 0.1667, 0.6667, 0.1652], ["Ga", 0.3333, 1.0, 0.1652], ["Ga", 0.1667, 0.1667, 0.1652], ["Ga", 0.3333, 0.5, 0.1652], ["Ga", 0.5, 0.8333, 0.1652], ["Ga", 0.5, 0.3333, 0.1652], ["Ga", 0.6667, 0.6667, 0.1652], ["Ga", 0.8333, 1.0, 0.1652], ["Ga", 0.6667, 0.1667, 0.1652], ["Ga", 0.8333, 0.5, 0.1652], ["Ga", 0.0, 0.8333, 0.1652], ["Ga", 1.0, 0.3333, 0.1652], ["N", 0.0, 0.5, 0.1787], ["N", 0.1667, 0.8333, 0.1787], ["N", 0.0, 0.0, 0.1787], ["N", 0.1667, 0.3333, 0.1787], ["N", 0.3333, 0.6667, 0.1787], ["N", 0.3333, 0.1667, 0.1787], ["N", 0.5, 0.5, 0.1787], ["N", 0.6667, 0.8333, 0.1787], ["N", 0.5, 0.0, 0.1787], ["N", 0.6667, 0.3333, 0.1787], ["N", 0.8333, 0.6667, 0.1787], ["N", 0.8333, 0.1667, 0.1787], ["Ga", 0.0, 0.5, 0.2202], ["Ga", 0.1667, 0.8333, 0.2202], ["Ga", 0.0, 0.0, 0.2202], ["Ga", 0.1667, 0.3333, 0.2202], ["Ga", 0.3333, 0.6667, 0.2202], ["Ga", 0.3333, 0.1667, 0.2202], ["Ga", 0.5, 0.5, 0.2202], ["Ga", 0.6667, 0.8333, 0.2202], ["Ga", 0.5, 0.0, 0.2202], ["Ga", 0.6667, 0.3333, 0.2202], ["Ga", 0.8333, 0.6667, 0.2202], ["Ga", 0.8333, 0.1667, 0.2202], ["N", 0.1667, 0.6667, 0.2338], ["N", 0.3333, 1.0, 0.2338], ["N", 0.1667, 0.1667, 0.2338], ["N", 0.3333, 0.5, 0.2338], ["N", 0.5, 0.8333, 0.2338], ["N", 0.5, 0.3333, 0.2338], ["N", 0.6667, 0.6667, 0.2338], ["N", 0.8333, 1.0, 0.2338], ["N", 0.6667, 0.1667, 0.2338], ["N", 0.8333, 0.5, 0.2338], ["N", 0.0, 0.8333, 0.2338], ["N", 1.0, 0.3333, 0.2338], ["H", 0.3333, 1.0, 0.2554], ["H", 0.1667, 0.1667, 0.2554], ["H", 0.3333, 0.5, 0.2554], ["H", 0.5, 0.8333, 0.2554], ["H", 0.6667, 0.6667, 0.2554], ["H", 0.6667, 0.1667, 0.2554], ["H", 0.8333, 0.5, 0.2554], ["H", 0.0, 0.8333, 0.2554], ["H", 1.0, 0.3333, 0.2554], ["N", 0.6865, 0.2222, 0.6652], ["Al", 0.2932, 0.9333, 0.6995], ["Si", 0.029, 0.9804, 0.6958], ["Al", 0.631, 0.7272, 0.8657], ["Al", 0.9077, 0.6751, 0.8893], ["N", 0.4905, 0.0485, 0.7002], ["Al", 0.2977, 0.4737, 0.8826], ["Si", 0.9621, 0.1692, 0.797], ["O", 0.7343, 0.5954, 0.7259], ["N", 0.7138, 0.998, 0.6814], ["Al", 0.5126, 0.1548, 0.8458], ["Al", 0.8688, 0.2959, 0.8424], ["N", 0.5549, 0.0018, 0.8328], ["Si", 0.8257, 0.9865, 0.9489], ["Al", 0.4205, 0.8653, 0.858], ["N", 0.4696, 0.9566, 0.6411], ["Al", 0.8846, 0.6476, 0.703], ["Al", 0.5612, 0.5465, 0.7074], ["Al", 0.7041, 0.8619, 0.7066], ["N", 0.3938, 0.55, 0.6891], ["N", 0.8068, 0.1335, 0.8635], ["N", 0.3639, 0.1763, 0.7553], ["N", 0.7377, 0.8725, 0.8345], ["Al", 0.3127, 0.9886, 0.9464], ["N", 0.2101, 0.1, 0.8119], ["Al", 0.9862, 0.4238, 0.7133], ["Al", 0.9841, 0.4756, 0.8009], ["N", 0.4901, 0.3453, 0.6929], ["N", 0.2304, 0.1006, 0.9123], ["Al", 0.5529, 0.2283, 0.757], ["Al", 0.7858, 0.1617, 0.7631], ["N", 0.9348, 0.8484, 0.8138], ["Si", 0.78, 0.8444, 0.8002], ["Al", 0.6761, 0.6725, 0.9537], ["Si", 0.8928, 0.8643, 0.8482], ["O", 0.6155, 0.4129, 0.7686], ["Al", 0.5348, 0.5164, 0.777], ["N", 0.8814, 0.1731, 0.6334], ["O", 0.1558, 0.8153, 0.6326], ["Al", 0.6647, 0.3667, 0.8066], ["Al", 0.1757, 0.62, 0.928], ["N", 0.2551, 0.3069, 0.8622], ["Si", 0.0052, 0.8174, 0.6457], ["Al", 0.0402, 0.0002, 0.902], ["Al", 0.4817, 0.943, 0.7355], ["N", 0.2795, 0.856, 0.7357], ["O", 0.0175, 0.191, 0.828], ["O", 0.0067, 0.9507, 0.6306], ["N", 0.9635, 0.5713, 0.7277], ["N", 0.8411, 0.6711, 0.9588], ["N", 0.5974, 0.0856, 0.761], ["O", 0.6811, 0.1283, 0.9136], ["Al", 0.8912, 0.1376, 0.7008], ["O", 0.7118, 0.3258, 0.9596], ["N", 0.4228, 0.8142, 0.7839], ["Al", 0.9629, 0.0008, 0.7561], ["N", 0.5111, 0.5362, 0.6367], ["N", 0.5143, 0.5219, 0.9616], ["N", 0.0126, 0.474, 0.8397], ["O", 0.0806, 0.1991, 0.7713], ["O", 0.7165, 0.8474, 0.6327], ["Al", 0.7868, 0.4934, 0.749], ["N", 0.0655, 0.9225, 0.765], ["Si", 0.3077, 0.8112, 0.647], ["Al", 0.1381, 0.1533, 0.8427], ["O", 0.2275, 0.3432, 0.9638], ["Si", 0.854, 0.293, 0.6528], ["Si", 0.7392, 0.0494, 0.8944], ["N", 0.1494, 0.874, 0.9647], ["N", 0.2804, 0.7143, 0.8389], ["N", 0.1356, 0.6113, 0.7832], ["N", 0.4694, 0.5714, 0.8634], ["Al", 0.5186, 0.7373, 0.7642], ["N", 0.2085, 0.3767, 0.6355], ["N", 0.8365, 0.0064, 0.7819], ["N", 0.9694, 0.9762, 0.9588], ["N", 0.4902, 1.0, 0.9595], ["Si", 0.686, 0.9844, 0.8469], ["O", 0.5757, 0.8458, 0.7322], ["Al", 0.2063, 0.8783, 0.8922], ["N", 0.4548, 0.5538, 0.7441], ["Si", 0.2631, 0.7408, 0.8028], ["N", 0.9098, 0.4437, 0.6329], ["N", 0.8466, 0.6722, 0.6335], ["O", 0.3658, 0.2017, 0.6349], ["N", 0.444, 0.3863, 0.8063], ["Al", 0.6789, 0.6867, 0.6484], ["N", 0.2022, 0.0419, 0.7077], ["N", 0.796, 0.721, 0.8685], ["N", 0.9692, 0.3235, 0.6802], ["O", 0.2558, 0.7892, 0.6787], ["Al", 0.8427, 0.4937, 0.9409], ["N", 0.896, 0.9633, 0.7199], ["O", 0.8537, 0.0205, 0.9138], ["O", 0.7958, 0.5083, 0.6784], ["O", 0.6755, 0.7111, 0.686], ["Al", 0.43, 0.4109, 0.8449], ["N", 0.7993, 0.4972, 0.9035], ["Si", 0.3623, 0.4913, 0.947], ["N", 0.293, 0.8303, 0.9205], ["N", 0.8857, 0.27, 0.7949], ["Al", 0.6834, 0.3932, 0.8754], ["O", 0.8077, 0.1194, 0.9619], ["N", 0.1697, 0.504, 0.731], ["Al", 0.3486, 0.5335, 0.6517], ["Al", 0.5074, 0.0033, 0.7953], ["Al", 0.6656, 0.1514, 0.9492], ["Al", 0.4387, 0.8291, 0.9405], ["Si", 0.1054, 0.9276, 0.8], ["Al", 0.098, 0.3191, 0.7452], ["Al", 0.2626, 0.2281, 0.9415], ["O", 0.2192, 0.8701, 0.8029], ["Si", 0.137, 0.6027, 0.8602], ["Al", 0.341, 0.2598, 0.8901], ["N", 0.1912, 0.557, 0.891], ["N", 0.0122, 0.8289, 0.9131], ["Al", 0.4802, 0.3567, 0.6512], ["Si", 0.806, 0.5048, 0.6444], ["O", 0.0794, 0.7146, 0.873], ["N", 0.0287, 0.9978, 0.8643], ["O", 0.6882, 0.3201, 0.7298], ["N", 0.4937, 0.294, 0.8686], ["Al", 0.6085, 0.2654, 0.696], ["O", 0.3139, 0.6739, 0.6343], ["O", 0.6478, 0.3991, 0.6318], ["Al", 0.1472, 0.6585, 0.7455], ["O", 0.3504, 0.1628, 0.9623], ["Si", 0.3622, 0.2099, 0.7949], ["O", 0.2293, 0.3153, 0.7226], ["N", 0.0017, 0.0922, 0.6746], ["Si", 0.3162, 0.5008, 0.7201], ["O", 0.831, 0.476, 0.7872], ["Si", 0.9969, 0.831, 0.9492], ["N", 0.6696, 0.8368, 0.9558], ["N", 0.4968, 0.1747, 0.8035], ["N", 0.3363, 0.3949, 0.9166], ["N", 0.6485, 0.7078, 0.7836], ["Si", 0.5856, 0.0449, 0.6704], ["Al", 0.8344, 0.0058, 0.651], ["Al", 0.0653, 0.2603, 0.656], ["N", 0.335, 0.6355, 0.9522], ["Al", 0.3299, 0.2311, 0.7171], ["N", 0.6051, 0.8878, 0.8793], ["N", 0.7107, 0.3209, 0.8418], ["N", 0.0173, 0.5303, 0.952], ["Al", 0.2252, 0.9856, 0.7466], ["N", 0.913, 0.2424, 0.7336], ["N", 0.9862, 0.8169, 0.6815], ["O", 0.3591, 0.982, 0.8682]]}, "structure_after_r2scan": {"lattice_angstrom": [[9.567, 5.524, 0.0], [-9.567, 5.524, 0.0], [0.0, 0.0, 47.175]], "sites_fractional": [["Ga", 0.9883, 0.4905, 0.5961], ["Ga", 0.1654, 0.8332, 0.5913], ["Ga", 0.0049, 0.9988, 0.5928], ["Ga", 0.1727, 0.3409, 0.5973], ["Ga", 0.3306, 0.6664, 0.5935], ["Ga", 0.3344, 0.1722, 0.5973], ["Ga", 0.5003, 0.5053, 0.5962], ["Ga", 0.6714, 0.838, 0.5933], ["Ga", 0.4993, 0.0007, 0.6003], ["Ga", 0.6607, 0.3381, 0.5939], ["Ga", 0.8337, 0.6688, 0.5916], ["Ga", 0.8411, 0.1714, 0.5946], ["N", 0.1603, 0.6615, 0.5817], ["N", 0.3358, 0.0025, 0.5829], ["N", 0.168, 0.17, 0.5821], ["N", 0.3366, 0.5055, 0.5808], ["N", 0.5011, 0.837, 0.5827], ["N", 0.4963, 0.3377, 0.5805], ["N", 0.6669, 0.6698, 0.5806], ["N", 0.8377, 0.0026, 0.5806], ["N", 0.6649, 0.1677, 0.5843], ["N", 0.8296, 0.5003, 0.5796], ["N", 0.001, 0.8322, 0.5787], ["N", 0.0046, 0.337, 0.5807], ["Ga", 0.1649, 0.6645, 0.5398], ["Ga", 0.3354, 0.0022, 0.5407], ["Ga", 0.168, 0.1684, 0.5405], ["Ga", 0.3337, 0.4999, 0.5399], ["Ga", 0.5001, 0.8346, 0.5404], ["Ga", 0.499, 0.3341, 0.5399], ["Ga", 0.6656, 0.6661, 0.5394], ["Ga", 0.8343, 0.0007, 0.5394], ["Ga", 0.6657, 0.1663, 0.541], ["Ga", 0.8332, 0.4996, 0.5391], ["Ga", 1.0, 0.8332, 0.5382], ["Ga", 0.0016, 0.3344, 0.54], ["N", 0.0, 0.5, 0.5261], ["N", 0.1667, 0.8333, 0.5261], ["N", 0.0, 0.0, 0.5261], ["N", 0.1667, 0.3333, 0.5261], ["N", 0.3333, 0.6667, 0.5261], ["N", 0.3333, 0.1667, 0.5261], ["N", 0.5, 0.5, 0.5261], ["N", 0.6667, 0.8333, 0.5261], ["N", 0.5, 0.0, 0.5261], ["N", 0.6667, 0.3333, 0.5261], ["N", 0.8333, 0.6667, 0.5261], ["N", 0.8333, 0.1667, 0.5261], ["Ga", 0.0, 0.5, 0.4847], ["Ga", 0.1667, 0.8333, 0.4847], ["Ga", 0.0, 0.0, 0.4847], ["Ga", 0.1667, 0.3333, 0.4847], ["Ga", 0.3333, 0.6667, 0.4847], ["Ga", 0.3333, 0.1667, 0.4847], ["Ga", 0.5, 0.5, 0.4847], ["Ga", 0.6667, 0.8333, 0.4847], ["Ga", 0.5, 0.0, 0.4847], ["Ga", 0.6667, 0.3333, 0.4847], ["Ga", 0.8333, 0.6667, 0.4847], ["Ga", 0.8333, 0.1667, 0.4847], ["N", 0.1667, 0.6667, 0.4711], ["N", 0.3333, 1.0, 0.4711], ["N", 0.1667, 0.1667, 0.4711], ["N", 0.3333, 0.5, 0.4711], ["N", 0.5, 0.8333, 0.4711], ["N", 0.5, 0.3333, 0.4711], ["N", 0.6667, 0.6667, 0.4711], ["N", 0.8333, 1.0, 0.4711], ["N", 0.6667, 0.1667, 0.4711], ["N", 0.8333, 0.5, 0.4711], ["N", 0.0, 0.8333, 0.4711], ["N", 1.0, 0.3333, 0.4711], ["Ga", 0.1667, 0.6667, 0.4296], ["Ga", 0.3333, 1.0, 0.4296], ["Ga", 0.1667, 0.1667, 0.4296], ["Ga", 0.3333, 0.5, 0.4296], ["Ga", 0.5, 0.8333, 0.4296], ["Ga", 0.5, 0.3333, 0.4296], ["Ga", 0.6667, 0.6667, 0.4296], ["Ga", 0.8333, 1.0, 0.4296], ["Ga", 0.6667, 0.1667, 0.4296], ["Ga", 0.8333, 0.5, 0.4296], ["Ga", 0.0, 0.8333, 0.4296], ["Ga", 1.0, 0.3333, 0.4296], ["N", 0.0, 0.5, 0.416], ["N", 0.1667, 0.8333, 0.416], ["N", 0.0, 0.0, 0.416], ["N", 0.1667, 0.3333, 0.416], ["N", 0.3333, 0.6667, 0.416], ["N", 0.3333, 0.1667, 0.416], ["N", 0.5, 0.5, 0.416], ["N", 0.6667, 0.8333, 0.416], ["N", 0.5, 0.0, 0.416], ["N", 0.6667, 0.3333, 0.416], ["N", 0.8333, 0.6667, 0.416], ["N", 0.8333, 0.1667, 0.416], ["Ga", 0.0, 0.5, 0.3745], ["Ga", 0.1667, 0.8333, 0.3745], ["Ga", 0.0, 0.0, 0.3745], ["Ga", 0.1667, 0.3333, 0.3745], ["Ga", 0.3333, 0.6667, 0.3745], ["Ga", 0.3333, 0.1667, 0.3745], ["Ga", 0.5, 0.5, 0.3745], ["Ga", 0.6667, 0.8333, 0.3745], ["Ga", 0.5, 0.0, 0.3745], ["Ga", 0.6667, 0.3333, 0.3745], ["Ga", 0.8333, 0.6667, 0.3745], ["Ga", 0.8333, 0.1667, 0.3745], ["N", 0.1667, 0.6667, 0.361], ["N", 0.3333, 1.0, 0.361], ["N", 0.1667, 0.1667, 0.361], ["N", 0.3333, 0.5, 0.361], ["N", 0.5, 0.8333, 0.361], ["N", 0.5, 0.3333, 0.361], ["N", 0.6667, 0.6667, 0.361], ["N", 0.8333, 1.0, 0.361], ["N", 0.6667, 0.1667, 0.361], ["N", 0.8333, 0.5, 0.361], ["N", 0.0, 0.8333, 0.361], ["N", 1.0, 0.3333, 0.361], ["H", 0.3333, 1.0, 0.3394], ["H", 0.1667, 0.1667, 0.3394], ["H", 0.3333, 0.5, 0.3394], ["H", 0.5, 0.8333, 0.3394], ["H", 0.6667, 0.6667, 0.3394], ["H", 0.6667, 0.1667, 0.3394], ["H", 0.8333, 0.5, 0.3394], ["H", 0.0, 0.8333, 0.3394], ["H", 1.0, 0.3333, 0.3394], ["Ga", 0.0073, 0.5073, 0.9922], ["Ga", 0.1627, 0.834, 0.0015], ["Ga", 0.999, 0.9941, 0.9996], ["Ga", 0.1697, 0.3308, 0.0023], ["Ga", 0.3299, 0.6585, 0.9971], ["Ga", 0.3358, 0.1637, 0.0017], ["Ga", 0.5011, 0.4987, 0.001], ["Ga", 0.6636, 0.8329, 0.9995], ["Ga", 0.494, 0.9951, 0.0001], ["Ga", 0.6714, 0.3336, 0.9998], ["Ga", 0.836, 0.6647, 0.0008], ["Ga", 0.8349, 0.1642, 0.0022], ["N", 0.1687, 0.6653, 0.0119], ["N", 0.334, 0.9986, 0.0153], ["N", 0.1654, 0.1612, 0.0138], ["N", 0.3342, 0.4999, 0.0145], ["N", 0.4955, 0.8274, 0.0124], ["N", 0.5043, 0.3329, 0.0136], ["N", 0.6687, 0.6683, 0.0137], ["N", 0.8323, 0.997, 0.0141], ["N", 0.6659, 0.1637, 0.0133], ["N", 0.8386, 0.4985, 0.0124], ["N", 0.9945, 0.8302, 0.0158], ["N", 0.0019, 0.3359, 0.0113], ["Ga", 0.1667, 0.6655, 0.0537], ["Ga", 0.3334, 0.9995, 0.0557], ["Ga", 0.166, 0.1651, 0.0552], ["Ga", 0.334, 0.5014, 0.0553], ["Ga", 0.4988, 0.8318, 0.0544], ["Ga", 0.5011, 0.3335, 0.055], ["Ga", 0.6678, 0.6676, 0.055], ["Ga", 0.8333, 0.9989, 0.0552], ["Ga", 0.6659, 0.1662, 0.055], ["Ga", 0.8353, 0.5001, 0.0541], ["Ga", 0.9991, 0.8331, 0.0559], ["Ga", 0.0004, 0.3355, 0.054], ["N", 0.0, 0.5, 0.0686], ["N", 0.1667, 0.8333, 0.0686], ["N", 0.0, 0.0, 0.0686], ["N", 0.1667, 0.3333, 0.0686], ["N", 0.3333, 0.6667, 0.0686], ["N", 0.3333, 0.1667, 0.0686], ["N", 0.5, 0.5, 0.0686], ["N", 0.6667, 0.8333, 0.0686], ["N", 0.5, 0.0, 0.0686], ["N", 0.6667, 0.3333, 0.0686], ["N", 0.8333, 0.6667, 0.0686], ["N", 0.8333, 0.1667, 0.0686], ["Ga", 0.0, 0.5, 0.1101], ["Ga", 0.1667, 0.8333, 0.1101], ["Ga", 0.0, 0.0, 0.1101], ["Ga", 0.1667, 0.3333, 0.1101], ["Ga", 0.3333, 0.6667, 0.1101], ["Ga", 0.3333, 0.1667, 0.1101], ["Ga", 0.5, 0.5, 0.1101], ["Ga", 0.6667, 0.8333, 0.1101], ["Ga", 0.5, 0.0, 0.1101], ["Ga", 0.6667, 0.3333, 0.1101], ["Ga", 0.8333, 0.6667, 0.1101], ["Ga", 0.8333, 0.1667, 0.1101], ["N", 0.1667, 0.6667, 0.1237], ["N", 0.3333, 1.0, 0.1237], ["N", 0.1667, 0.1667, 0.1237], ["N", 0.3333, 0.5, 0.1237], ["N", 0.5, 0.8333, 0.1237], ["N", 0.5, 0.3333, 0.1237], ["N", 0.6667, 0.6667, 0.1237], ["N", 0.8333, 1.0, 0.1237], ["N", 0.6667, 0.1667, 0.1237], ["N", 0.8333, 0.5, 0.1237], ["N", 0.0, 0.8333, 0.1237], ["N", 1.0, 0.3333, 0.1237], ["Ga", 0.1667, 0.6667, 0.1652], ["Ga", 0.3333, 1.0, 0.1652], ["Ga", 0.1667, 0.1667, 0.1652], ["Ga", 0.3333, 0.5, 0.1652], ["Ga", 0.5, 0.8333, 0.1652], ["Ga", 0.5, 0.3333, 0.1652], ["Ga", 0.6667, 0.6667, 0.1652], ["Ga", 0.8333, 1.0, 0.1652], ["Ga", 0.6667, 0.1667, 0.1652], ["Ga", 0.8333, 0.5, 0.1652], ["Ga", 0.0, 0.8333, 0.1652], ["Ga", 1.0, 0.3333, 0.1652], ["N", 0.0, 0.5, 0.1787], ["N", 0.1667, 0.8333, 0.1787], ["N", 0.0, 0.0, 0.1787], ["N", 0.1667, 0.3333, 0.1787], ["N", 0.3333, 0.6667, 0.1787], ["N", 0.3333, 0.1667, 0.1787], ["N", 0.5, 0.5, 0.1787], ["N", 0.6667, 0.8333, 0.1787], ["N", 0.5, 0.0, 0.1787], ["N", 0.6667, 0.3333, 0.1787], ["N", 0.8333, 0.6667, 0.1787], ["N", 0.8333, 0.1667, 0.1787], ["Ga", 0.0, 0.5, 0.2202], ["Ga", 0.1667, 0.8333, 0.2202], ["Ga", 0.0, 0.0, 0.2202], ["Ga", 0.1667, 0.3333, 0.2202], ["Ga", 0.3333, 0.6667, 0.2202], ["Ga", 0.3333, 0.1667, 0.2202], ["Ga", 0.5, 0.5, 0.2202], ["Ga", 0.6667, 0.8333, 0.2202], ["Ga", 0.5, 0.0, 0.2202], ["Ga", 0.6667, 0.3333, 0.2202], ["Ga", 0.8333, 0.6667, 0.2202], ["Ga", 0.8333, 0.1667, 0.2202], ["N", 0.1667, 0.6667, 0.2338], ["N", 0.3333, 1.0, 0.2338], ["N", 0.1667, 0.1667, 0.2338], ["N", 0.3333, 0.5, 0.2338], ["N", 0.5, 0.8333, 0.2338], ["N", 0.5, 0.3333, 0.2338], ["N", 0.6667, 0.6667, 0.2338], ["N", 0.8333, 1.0, 0.2338], ["N", 0.6667, 0.1667, 0.2338], ["N", 0.8333, 0.5, 0.2338], ["N", 0.0, 0.8333, 0.2338], ["N", 1.0, 0.3333, 0.2338], ["H", 0.3333, 1.0, 0.2554], ["H", 0.1667, 0.1667, 0.2554], ["H", 0.3333, 0.5, 0.2554], ["H", 0.5, 0.8333, 0.2554], ["H", 0.6667, 0.6667, 0.2554], ["H", 0.6667, 0.1667, 0.2554], ["H", 0.8333, 0.5, 0.2554], ["H", 0.0, 0.8333, 0.2554], ["H", 1.0, 0.3333, 0.2554], ["N", 0.679, 0.2217, 0.666], ["Al", 0.2853, 0.9307, 0.6999], ["Si", 0.0216, 0.9797, 0.6959], ["Al", 0.6217, 0.7247, 0.8655], ["Al", 0.8992, 0.6719, 0.8893], ["N", 0.4823, 0.0463, 0.7007], ["Al", 0.2898, 0.4705, 0.8829], ["Si", 0.951, 0.1662, 0.7971], ["O", 0.725, 0.5929, 0.7261], ["N", 0.7059, 0.9976, 0.682], ["Al", 0.5054, 0.1532, 0.8459], ["Al", 0.8602, 0.2932, 0.8422], ["N", 0.5465, 0.0007, 0.8329], ["Si", 0.8188, 0.9848, 0.9487], ["Al", 0.4126, 0.8628, 0.8579], ["N", 0.4648, 0.9567, 0.6413], ["Al", 0.8762, 0.6459, 0.7036], ["Al", 0.553, 0.5456, 0.708], ["Al", 0.6957, 0.8615, 0.7072], ["N", 0.3874, 0.5485, 0.6897], ["N", 0.7982, 0.1316, 0.8636], ["N", 0.3538, 0.175, 0.7555], ["N", 0.7285, 0.8697, 0.8348], ["Al", 0.3046, 0.9884, 0.9456], ["N", 0.2, 0.0964, 0.8121], ["Al", 0.9769, 0.4219, 0.7138], ["Al", 0.9767, 0.4746, 0.8013], ["N", 0.4825, 0.3433, 0.6931], ["N", 0.2261, 0.0976, 0.913], ["Al", 0.5425, 0.2259, 0.7581], ["Al", 0.7762, 0.1644, 0.7631], ["N", 0.9248, 0.844, 0.814], ["Si", 0.7707, 0.8417, 0.8005], ["Al", 0.6712, 0.6702, 0.9527], ["Si", 0.8837, 0.8609, 0.8485], ["O", 0.6062, 0.4113, 0.7693], ["Al", 0.5237, 0.5131, 0.7778], ["N", 0.8738, 0.1727, 0.6338], ["O", 0.1519, 0.812, 0.6328], ["Al", 0.6587, 0.3656, 0.8069], ["Al", 0.1679, 0.6155, 0.9279], ["N", 0.2456, 0.3032, 0.8627], ["Si", 0.002, 0.8171, 0.6461], ["Al", 0.0382, 0.9981, 0.9016], ["Al", 0.47, 0.9378, 0.7368], ["N", 0.2691, 0.8538, 0.736], ["O", 0.0081, 0.1876, 0.828], ["O", 0.0118, 0.9518, 0.6305], ["N", 0.9539, 0.569, 0.7281], ["N", 0.836, 0.6694, 0.9588], ["N", 0.5876, 0.0836, 0.7613], ["O", 0.674, 0.1291, 0.9136], ["Al", 0.8847, 0.1364, 0.7014], ["O", 0.706, 0.3242, 0.96], ["N", 0.4145, 0.814, 0.7836], ["Al", 0.9546, 0.0009, 0.7565], ["N", 0.5068, 0.5355, 0.6371], ["N", 0.5098, 0.5211, 0.9615], ["N", 0.0052, 0.4703, 0.8399], ["O", 0.0701, 0.1978, 0.7714], ["O", 0.7154, 0.8476, 0.6329], ["Al", 0.7767, 0.4911, 0.7494], ["N", 0.0557, 0.9209, 0.7651], ["Si", 0.3038, 0.8105, 0.6473], ["Al", 0.1288, 0.1504, 0.8427], ["O", 0.2238, 0.3415, 0.9643], ["Si", 0.8466, 0.2921, 0.6535], ["Si", 0.7295, 0.048, 0.8943], ["N", 0.1435, 0.8755, 0.965], ["N", 0.2724, 0.7121, 0.8389], ["N", 0.1283, 0.6083, 0.7835], ["N", 0.4609, 0.5683, 0.8638], ["Al", 0.5098, 0.7349, 0.7647], ["N", 0.2017, 0.3764, 0.6359], ["N", 0.8273, 0.0032, 0.7823], ["N", 0.9624, 0.9746, 0.9587], ["N", 0.4835, 0.9982, 0.9594], ["Si", 0.6771, 0.9825, 0.8471], ["O", 0.5666, 0.8435, 0.7325], ["Al", 0.1979, 0.8699, 0.8923], ["N", 0.4453, 0.5514, 0.7447], ["Si", 0.2548, 0.7384, 0.8029], ["N", 0.9041, 0.4426, 0.6332], ["N", 0.8436, 0.6731, 0.6334], ["O", 0.3633, 0.2018, 0.6348], ["N", 0.4295, 0.3828, 0.8065], ["Al", 0.6746, 0.6865, 0.6491], ["N", 0.1946, 0.0408, 0.7077], ["N", 0.7867, 0.7188, 0.8691], ["N", 0.9619, 0.3217, 0.6806], ["O", 0.2514, 0.788, 0.679], ["Al", 0.8366, 0.4915, 0.9407], ["N", 0.8883, 0.9644, 0.72], ["O", 0.8427, 0.0185, 0.9139], ["O", 0.7894, 0.5106, 0.6782], ["O", 0.6683, 0.7116, 0.6864], ["Al", 0.42, 0.4084, 0.845], ["N", 0.791, 0.4946, 0.9037], ["Si", 0.3564, 0.4886, 0.9469], ["N", 0.2838, 0.8257, 0.9213], ["N", 0.8748, 0.2673, 0.7954], ["Al", 0.6743, 0.39, 0.8757], ["O", 0.8003, 0.1167, 0.9622], ["N", 0.1606, 0.5025, 0.731], ["Al", 0.3434, 0.5316, 0.6524], ["Al", 0.4983, 0.0016, 0.7956], ["Al", 0.6589, 0.1501, 0.9491], ["Al", 0.4292, 0.8265, 0.9406], ["Si", 0.0956, 0.9242, 0.8001], ["Al", 0.0893, 0.3181, 0.7454], ["Al", 0.2571, 0.2268, 0.9415], ["O", 0.2099, 0.8672, 0.8029], ["Si", 0.1293, 0.5985, 0.8602], ["Al", 0.3327, 0.256, 0.8901], ["N", 0.1832, 0.5528, 0.8912], ["N", 0.0075, 0.8263, 0.913], ["Al", 0.4764, 0.3554, 0.6517], ["Si", 0.8017, 0.5057, 0.6445], ["O", 0.0703, 0.7086, 0.8733], ["N", 0.0205, 0.995, 0.8643], ["O", 0.6781, 0.3172, 0.7306], ["N", 0.485, 0.2893, 0.8689], ["Al", 0.598, 0.2605, 0.6969], ["O", 0.3115, 0.6738, 0.6346], ["O", 0.6441, 0.3997, 0.6316], ["Al", 0.1377, 0.6563, 0.746], ["O", 0.3456, 0.1623, 0.9625], ["Si", 0.352, 0.2076, 0.7953], ["O", 0.2205, 0.314, 0.7228], ["N", 0.9931, 0.0899, 0.6744], ["Si", 0.3076, 0.4991, 0.7206], ["O", 0.8237, 0.4742, 0.7873], ["Si", 0.9914, 0.8298, 0.949], ["N", 0.6647, 0.8341, 0.9562], ["N", 0.4885, 0.174, 0.8035], ["N", 0.3272, 0.3906, 0.9169], ["N", 0.6386, 0.7045, 0.784], ["Si", 0.5785, 0.044, 0.6713], ["Al", 0.8243, 0.006, 0.6519], ["Al", 0.0575, 0.2592, 0.6564], ["N", 0.329, 0.633, 0.9526], ["Al", 0.3214, 0.2298, 0.7174], ["N", 0.5946, 0.8862, 0.8795], ["N", 0.7027, 0.3189, 0.842], ["N", 0.011, 0.5279, 0.9522], ["Al", 0.2154, 0.9841, 0.7468], ["N", 0.9043, 0.2423, 0.7337], ["N", 0.9785, 0.8156, 0.6817], ["O", 0.3496, 0.9764, 0.869]]}, "definitions": "The barrier for holes is the channel's valence edge less the insulator's, and that for electrons is the insulator's conduction edge less the channel's. By our own rule, the glass's valence edge passes over one filled level for every 20 anions, which in oxides usually puts it 0.2 to 0.7 eV under the highest, and with nitrogen can put it further. Its conduction edge passes over up to as many empty levels that are spread over fewer than ten atoms.", "run_times": ["r²SCAN and HSE06 on the channel's crystal (4 atoms): 11 s on 16 vCPUs (Intel Xeon).", "melt, quench and vibrations of the glass with PET-MAD, 6 runs (133 atoms): 2,437 to 2,670 s each on 4 vCPUs (AMD EPYC).", "r²SCAN relaxation of the glass in the DFT code, 6 runs (133 atoms): 77 to 305 s each on 16 vCPUs (AMD EPYC, Intel Xeon).", "levels of the glass in the DFT code, once with HSE06 and twice with dielectric-dependent PBE0, 6 runs (133 atoms): 147 to 272 s each on 16 vCPUs (AMD EPYC, Intel Xeon).", "melt and quench of the insulator on the channel with PET-MAD, 10 runs (317 atoms): 790 to 1,867 s each on 16 vCPUs (AMD EPYC, Intel Xeon).", "r²SCAN relaxation of the stack in the DFT code, 10 runs (407 atoms): 288 to 998 s each on 16 vCPUs (AMD EPYC, Intel Xeon)."]}